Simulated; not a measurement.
{"formula": "Ba2BN2Cl", "space_group": "I4_132", "property": "spin–orbit splittings at the band edges", "method": {"name": "r²SCAN with spin–orbit coupling", "program": "dft", "known_error": "In our tests on 11 semiconductors with no atom heavier than tellurium, r²SCAN's split-off energies were typically 5% under the measured ones (in Carrier and Wei, arXiv:cond-mat/0403409), while its gaps are usually too narrow, and its spin splittings have had only one test against measurement (Sakano et al., arXiv:1205.3005)."}, "notes": ["The bands, and so the gap, were made self-consistent with spin–orbit coupling, with no atom moved.", "The remaining notes are on the crystal's structure and ground state.", "A real form can lie above another if it is made at high pressure or temperature. DFT can also misrank two forms, as r²SCAN puts rutile above anatase, and hcp Co above bcc.", "The gap in r²SCAN is typically 20 to 30% too narrow, by our tests."], "structure": {"cell": {"a": 14.743}, "sites": [["Ba", "8b", 0.875, 0.875, 0.875], ["Ba", "16e", 0.0312, 0.0312, 0.0312], ["Ba", "24f", 0.4089, 0, 0.25], ["B", "24h", 0.125, 0.4144, 0.8356], ["N", "48i", 0.0423, 0.4399, 0.8631], ["Cl", "24h", 0.125, 0.2337, 0.0163]], "relaxed_in": "r²SCAN", "starting_structure": "a calculated one from the Materials Project"}, "values": {"r²SCAN_gap_without_the_coupling_eV": 3.25, "r²SCAN_gap_with_the_coupling_eV": 3.25, "valence_top_at": "H", "conduction_bottom_at": "Γ", "valence_spin_splitting_meV": 0, "conduction_spin_splitting_meV": 0, "conduction_spin_splitting_coefficient_α_eV_Å": "under 0.05"}, "ground_state": {"method": "r²SCAN", "program": "dft", "energy_above_hull_meV_per_atom": 10, "magnetic_order": "none"}, "notes_on_the_results": {"notes": ["Without the coupling, neither edge is a threefold level that lies clear of the other bands, so no split-off energy is given.", "Spins at the valence edge: the band's two branches lie within 1 meV of each other. At H the level is fourfold, or nearly, so no one linear coefficient describes it.", "Spins at the conduction edge: the band's two branches lie within 1 meV of each other. Near Γ they have no splitting that is linear in k, or one with a coefficient under 0.05 eV Å.", "The remaining notes are on the crystal's structure and ground state.", "The crystal lies 10 meV per atom above another structure of this formula, one from OQMD in space group R-3m."]}, "run_times": {"this_property": ["r²SCAN+SOC single point with band energies (72 atoms, 2×2×2 k-mesh, with a search for the band edges over many further k-points): 9.0 min on 16 vCPUs (AMD EPYC)."]}}